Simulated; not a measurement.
{"formula": "AlPO4·2H2O", "space_group": "P2_1/c", "property": "electric field gradients and quadrupole couplings", "method": {"name": "r²SCAN", "program": "dft", "known_error": "In our tests on 74 crystals, 83 quadrupole couplings of various elements lay typically 10% from the measured ones, and within 25% four times in five, though small ones can be far off."}, "notes": ["The gradients are for atoms at rest. Vzz is the tensor's principal value of largest size. A coupling is the size of eQVzz/h, for the isotope's tabulated quadrupole moment Q (Stone, IAEA, INDC(NDS)-0833, 2021). A site's number counts its element's sites in the structure's order.", "Our tests had no ²H. Where water or a CH₃, NH₃ or NH₄ group turns, a measured coupling is an average, and can be far smaller.", "The remaining notes are on the crystal's structure and ground state.", "The gap in r²SCAN is typically 20 to 30% too narrow, by our tests."], "caution": "Some of these results are doubtful; see the notes after them.", "values": {"sites": {"Al": {"Vzz_1e21_V_per_m2": 0.25, "asymmetry": 0.84, "Vzz_axis": "at 58° to its shortest bond (to O)", "isotope": "27Al", "quadrupole_coupling_size_MHz": 0.902, "highest_NQR_line_MHz": 0.245}, "H1": {"Vzz_1e21_V_per_m2": 2.94, "asymmetry": 0.19, "isotope": "2H", "quadrupole_coupling_size_MHz": 0.203, "highest_NQR_line_MHz": 0.162}, "H2": {"Vzz_1e21_V_per_m2": 3.57, "asymmetry": 0.12, "isotope": "2H", "quadrupole_coupling_size_MHz": 0.247, "highest_NQR_line_MHz": 0.193}, "H3": {"Vzz_1e21_V_per_m2": 3.21, "asymmetry": 0.15, "isotope": "2H", "quadrupole_coupling_size_MHz": 0.222, "highest_NQR_line_MHz": 0.174}, "H4": {"Vzz_1e21_V_per_m2": 3.53, "asymmetry": 0.15, "isotope": "2H", "quadrupole_coupling_size_MHz": 0.244, "highest_NQR_line_MHz": 0.192}, "P": {"Vzz_1e21_V_per_m2": 0.5, "asymmetry": 0.51}, "O1": {"Vzz_1e21_V_per_m2": 10.1, "asymmetry": 0.22, "isotope": "17O", "quadrupole_coupling_size_MHz": 6.26, "highest_NQR_line_MHz": 1.86}, "O2": {"Vzz_1e21_V_per_m2": 9.88, "asymmetry": 0.18, "isotope": "17O", "quadrupole_coupling_size_MHz": 6.12, "highest_NQR_line_MHz": 1.82}, "O3": {"Vzz_1e21_V_per_m2": -14.1, "asymmetry": 0.54, "isotope": "17O", "quadrupole_coupling_size_MHz": 8.7, "highest_NQR_line_MHz": 2.48}, "O4": {"Vzz_1e21_V_per_m2": 10.5, "asymmetry": 0.37, "isotope": "17O", "quadrupole_coupling_size_MHz": 6.47, "highest_NQR_line_MHz": 1.89}, "O5": {"Vzz_1e21_V_per_m2": -14.9, "asymmetry": 0.6, "isotope": "17O", "quadrupole_coupling_size_MHz": 9.22, "highest_NQR_line_MHz": 2.61}, "O6": {"Vzz_1e21_V_per_m2": 10.3, "asymmetry": 0.11, "isotope": "17O", "quadrupole_coupling_size_MHz": 6.39, "highest_NQR_line_MHz": 1.91}}}, "structure": {"cell": {"a": 5.167, "b": 9.56, "c": 9.816, "beta": 121}, "sites": [["Al", "4e", 0.102, 0.1769, 0.1971], ["H", "4e", 0.1158, 0.04, 0.7721], ["H", "4e", 0.2944, 0.1657, 0.5004], ["H", "4e", 0.394, 0.5638, 0.322], ["H", "4e", 0.4364, 0.6698, 0.0292], ["P", "4e", 0.2733, 0.6446, 0.682], ["O", "4e", 0.09, 0.6754, 0.7625], ["O", "4e", 0.1296, 0.7163, 0.5193], ["O", "4e", 0.189, 0.557, 0.3044], ["O", "4e", 0.2837, 0.0155, 0.1674], ["O", "4e", 0.3522, 0.1422, 0.4228], ["O", "4e", 0.4053, 0.2027, 0.7124]], "relaxed_in": "r²SCAN", "starting_structure": "a measured one from the Crystallography Open Database"}, "ground_state": {"method": "r²SCAN", "program": "dft", "energy_above_hull_meV_per_atom": 0, "magnetic_order": "none"}, "notes_on_the_results": {"notes": ["By Löwdin's projections, Al's p orbital along the axis of Vzz holds 0.40 electrons, and the two across it 0.40 each on average. These counts move charge from anions to cations, so they compare only between sites with like neighbours, and to about 0.03 electron. In our tests an imbalance of under 0.2 electron followed the gradient poorly.", "Where the asymmetry is near 1, Vzz's sign and axis say little."]}, "run_times": {"this_property": ["r²SCAN single point with electric field gradients (48 atoms, 108 k-points): 13 s on 16 vCPUs (AMD EPYC).", "r²SCAN single point (48 atoms, 108 k-points): 20 s on 16 vCPUs (AMD EPYC).", "Together these used 8.8 vCPU-minutes."]}}